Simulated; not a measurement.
{"formula": "CaTi4(PO4)6", "space_group": "R-3", "property": "vacancy", "of": {"defect": "Ti vacancy", "charge": 0}, "method": {"name": "r²SCAN supercell, relaxed in a fixed cell", "program": "dft", "known_error": "In 25 pure metals the vacancy's energy was 0.3 eV from the measured one on average and up to 1.1 eV off, and five vacancies other than O's in compounds with a gap were 0.2 to 1.1 eV too low; no alloy or metallic compound was checked, and of magnetic compounds only two oxides, whose O vacancies were 0.3 and 0.9 eV too high."}, "notes": ["Only the neutral defect was calculated, though in a crystal with a gap a charged one may cost less.", "An element's sites are numbered in the order in which the structure lists them.", "The remaining notes are on the crystal's structure and ground state.", "In a wide-gap oxide of Ti, V, Nb, Ta, Mo or W, the gap in r²SCAN is typically 0 to 15% below the measured edge of absorption, by our tests."], "caution": "Some of these results are doubtful; see the notes after them.", "values": {"formation_energy_with_its_atom_put_in_its_element_eV": null, "element_as": null, "change_of_net_moment_muB": null}, "structure": {"cell": {"a": 8.402, "c": 22.045}, "sites": [["Ca", "3a", 0, 0, 0], ["Ti", "6c", 0, 0, 0.1479], ["Ti", "6c", 0, 0, 0.3583], ["P", "18f", 0.0055, 0.2873, 0.7477], ["O", "18f", 0.0015, 0.812, 0.1929], ["O", "18f", -0.0089, 0.8171, 0.9135], ["O", "18f", 0.0666, 0.2134, 0.6949], ["O", "18f", 0.0672, 0.2165, 0.4047]], "relaxed_in": "r²SCAN", "starting_structure": "a calculated one from the Materials Project"}, "ground_state": {"method": "r²SCAN", "program": "dft", "energy_above_hull_meV_per_atom": 0, "magnetic_order": "none"}, "notes_on_the_results": {"notes": ["Those differ slightly, which adds to the error of any difference between the runs, and can by itself fail a check.", "Its energy isn't settled. Of the 101 atoms over 5.1 Å away, it moves 1 by more than the 0.5 Å that is allowed. The largest such move is Ca's 0.70 Å, so the supercell may be too small for it, or the crystal unstable. With the atom put back, the supercell doesn't return to the crystal's state, but stays 3.02 eV above it. In a supercell of 140 atoms that repeats every 12.2 Å, the calculation gave 15.91 eV for the vacancy on Ti1, against ω-Ti (space group P6/mmm, lower in r²SCAN than its usual form). Relaxed again without the vacancy, the supercell stays 3.02 eV above the undistorted crystal, so the vacancy is set against the undistorted one, with only 0.05 eV taken off for that. A lone vacancy's energy in this crystal may be very different, so nothing here counts as a value. A learned potential (PET-OMat) gave DFT its first guess. 16 further starting structures for DFT had a new bond or two between the vacancy's anions, or one anion moved into the empty site. One of the first kind gave the lowest form."]}, "run_times": {"this_property": ["The learned potential PET-OMat, relaxations of a supercell with a vacancy (139 atoms, 2 defect positions): 8.4 min on 16 vCPUs (AMD EPYC).", "r²SCAN relaxation in a fixed cell, 34 runs (4 k-points): from 50 s (140 atoms, 9 steps) to 12 min (139 atoms, spin-polarised, 29 steps) on 16 vCPUs, summing to 2.0 h.", "r²SCAN single point, 58 runs: from 16 s (35 atoms, 108 k-points) to 4.1 min (139 atoms, 4 k-points, spin-polarised) on 16 vCPUs, summing to 89 min.", "r²SCAN single point (35 atoms, 16 k-points): 14 s on 4 vCPUs (Intel Xeon).", "r²SCAN single point, 4 runs (139 atoms, 4 k-points, spin-polarised): 5.7 to 8.5 min each on 16 vCPUs (Intel Xeon), summing to 28 min.", "Together these used 65 vCPU-hours.", "Its runs, timed or not, include those on the perfect crystal, but not any shared ones behind its element's energy."]}}